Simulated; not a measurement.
{"formula": "MoSbOF9", "space_group": "P2_1/c", "property": "infrared spectrum", "method": {"name": "r²SCAN+rVV10, from the harmonic vibrations at Γ and the Born charges, with the response to a field in r²SCAN", "program": "dft", "known_error": "In our tests of r²SCAN on 200 measured infrared and Raman lines of 41 crystals, half of the frequencies were within 1.6% and nine in ten within 7%, soft ones worst, but no intensity was compared with a measurement."}, "notes": ["By symmetry, the optical modes are 36Ag + 36Bg, seen in Raman spectra alone; and 35Au + 34Bu, seen in infrared spectra alone.", "Only a few kinds of bond are examined in naming a mode's motion, so it may also stretch others.", "The lines are at their harmonic, transverse frequencies. Stability away from Γ wasn't calculated. Intensities are areas, averaged over directions and for a mole of the formula as it's written. A relative one has the largest as 100, and is null where symmetry forbids the line. Brackets give the direction of the field that is absorbed. Only the main shares of the kinetic energy are given.", "The values leave out spin–orbit coupling.", "The remaining notes are on the crystal's structure and ground state.", "In a wide-gap oxide of Ti, V, Nb, Ta, Mo or W, the gap in r²SCAN+rVV10 is typically 0 to 15% below the measured edge of absorption, by our tests."], "caution": "Some of these results are doubtful; see the notes after them.", "structure": {"cell": {"a": 7.143, "b": 10.259, "c": 11.451, "beta": 126.07}, "sites": [["Mo", "4e", 0.0021, 0.1828, 0.1536], ["Sb", "4e", 0.4014, 0.0181, 0.6844], ["O", "4e", 0.2589, 0.7467, 0.4417], ["F", "4e", 0.0498, 0.5199, 0.3125], ["F", "4e", 0.0346, 0.1377, 0.0123], ["F", "4e", 0.1308, 0.2531, 0.3311], ["F", "4e", 0.1662, 0.1502, 0.6461], ["F", "4e", 0.1869, 0.6109, 0.145], ["F", "4e", 0.2806, 0.0227, 0.489], ["F", "4e", 0.3763, 0.1128, 0.2815], ["F", "4e", 0.3963, 0.6541, 0.7766], ["F", "4e", 0.4835, 0.5154, 0.6207]], "relaxed_in": "r²SCAN+rVV10", "starting_structure": "a measured one from the Crystallography Open Database"}, "values": {"infrared_active_lines": 69, "strongest_line_cm-1": 572, "its_intensity_km_per_mol": 294, "total_intensity_km_per_mol": 2720, "highest_polar_longitudinal_frequency_cm-1": 1097, "lines": [{"frequency_cm-1": 8, "symmetry": "Bg", "relative_intensity": null, "raman_active": true, "kinetic_energy": "F 75%"}, {"frequency_cm-1": 30, "symmetry": "Au (∥ b)", "relative_intensity": 0, "raman_active": false, "kinetic_energy": "F 51%, Sb 28%"}, {"frequency_cm-1": 34, "symmetry": "Ag", "relative_intensity": null, "raman_active": true, "kinetic_energy": "F 45%, Sb 33%"}, {"frequency_cm-1": 36, "symmetry": "Bg", "relative_intensity": null, "raman_active": true, "kinetic_energy": "F 42%, Sb 33%, Mo 21%"}, {"frequency_cm-1": 44, "symmetry": "Au (∥ b)", "relative_intensity": 0, "raman_active": false, "kinetic_energy": "F 56%, Sb 30%"}, {"frequency_cm-1": 48, "symmetry": "Ag", "relative_intensity": null, "raman_active": true, "kinetic_energy": "F 65%, Sb 18%"}, {"frequency_cm-1": 52, "symmetry": "Bg", "relative_intensity": null, "raman_active": true, "kinetic_energy": "F 76%, Mo 17%"}, {"frequency_cm-1": 53, "symmetry": "Ag", "relative_intensity": null, "raman_active": true, "kinetic_energy": "F 55%, Sb 22%, Mo 18%"}, {"frequency_cm-1": 54, "symmetry": "Bu (⊥ b)", "relative_intensity": 0, "raman_active": false, "kinetic_energy": "F 70%, Sb 21%"}, {"frequency_cm-1": 55, "symmetry": "Au (∥ b)", "relative_intensity": 0, "raman_active": false, "kinetic_energy": "F 84%"}, {"frequency_cm-1": 57, "symmetry": "Au (∥ b)", "relative_intensity": 0, "raman_active": false, "kinetic_energy": "F 63%, Mo 17%"}, {"frequency_cm-1": 58, "symmetry": "Bu (⊥ b)", "relative_intensity": 0, "raman_active": false, "kinetic_energy": "F 79%, Sb 17%"}, {"frequency_cm-1": 62, "symmetry": "Ag", "relative_intensity": null, "raman_active": true, "kinetic_energy": "F 47%, Mo 34%"}, {"frequency_cm-1": 65, "symmetry": "Bu (⊥ b)", "relative_intensity": 0, "raman_active": false, "kinetic_energy": "F 67%"}, {"frequency_cm-1": 70, "symmetry": "Ag", "relative_intensity": null, "raman_active": true, "kinetic_energy": "F 77%, Mo 18%"}, {"frequency_cm-1": 70, "symmetry": "Bg", "relative_intensity": null, "raman_active": true, "kinetic_energy": "F 48%, Sb 41%"}, {"frequency_cm-1": 76, "symmetry": "Bu (⊥ b)", "relative_intensity": 0, "raman_active": false, "kinetic_energy": "F 72%"}, {"frequency_cm-1": 76, "symmetry": "Bg", "relative_intensity": null, "raman_active": true, "kinetic_energy": "F 54%, Sb 40%"}, {"frequency_cm-1": 78, "symmetry": "Ag", "relative_intensity": null, "raman_active": true, "kinetic_energy": "F 74%"}, {"frequency_cm-1": 79, "symmetry": "Au (∥ b)", "relative_intensity": 0, "raman_active": false, "kinetic_energy": "F 70%"}, {"frequency_cm-1": 79, "symmetry": "Bg", "relative_intensity": null, "raman_active": true, "kinetic_energy": "F 58%, Mo 31%"}, {"frequency_cm-1": 84, "symmetry": "Ag", "relative_intensity": null, "raman_active": true, "kinetic_energy": "F 61%, Sb 32%"}, {"frequency_cm-1": 86, "symmetry": "Au (∥ b)", "relative_intensity": 0, "raman_active": false, "kinetic_energy": "F 77%"}, {"frequency_cm-1": 94, "symmetry": "Bg", "relative_intensity": null, "raman_active": true, "kinetic_energy": "F 75%"}, {"frequency_cm-1": 96, "symmetry": "Bu (⊥ b)", "relative_intensity": 1, "raman_active": false, "kinetic_energy": "F 54%, Mo 23%, Sb 16%"}, {"frequency_cm-1": 106, "symmetry": "Bu (⊥ b)", "relative_intensity": 0, "raman_active": false, "kinetic_energy": "F 60%, Mo 25%"}, {"frequency_cm-1": 107, "symmetry": "Bg", "relative_intensity": null, "raman_active": true, "kinetic_energy": "F 66%, Mo 27%"}, {"frequency_cm-1": 115, "symmetry": "Au (∥ b)", "relative_intensity": 0, "raman_active": false, "kinetic_energy": "F 69%, Mo 20%"}, {"frequency_cm-1": 117, "symmetry": "Ag", "relative_intensity": null, "raman_active": true, "kinetic_energy": "F 69%, Mo 23%"}, {"frequency_cm-1": 119, "symmetry": "Bg", "relative_intensity": null, "raman_active": true, "kinetic_energy": "F 68%"}, {"frequency_cm-1": 123, "symmetry": "Ag", "relative_intensity": null, "raman_active": true, "kinetic_energy": "F 79%"}, {"frequency_cm-1": 126, "symmetry": "Au (∥ b)", "relative_intensity": 5, "raman_active": false, "kinetic_energy": "F 57%, O 21%, Mo 17%"}, {"frequency_cm-1": 130, "symmetry": "Au (∥ b)", "relative_intensity": 3, "raman_active": false, "kinetic_energy": "F 76%"}, {"frequency_cm-1": 131, "symmetry": "Ag", "relative_intensity": null, "raman_active": true, "kinetic_energy": "F 58%, O 33%"}, {"frequency_cm-1": 131, "symmetry": "Bu (⊥ b)", "relative_intensity": 1, "raman_active": false, "kinetic_energy": "F 76%"}, {"frequency_cm-1": 136, "symmetry": "Bg", "relative_intensity": null, "raman_active": true, "kinetic_energy": "F 71%"}, {"frequency_cm-1": 137, "symmetry": "Bu (⊥ b)", "relative_intensity": 0, "raman_active": false, "kinetic_energy": "F 74%, O 16%"}, {"frequency_cm-1": 144, "symmetry": "Bu (⊥ b)", "relative_intensity": 0, "raman_active": false, "kinetic_energy": "F 91%"}, {"frequency_cm-1": 145, "symmetry": "Au (∥ b)", "relative_intensity": 23, "raman_active": false, "kinetic_energy": "F 63%, Mo 22%"}, {"frequency_cm-1": 148, "symmetry": "Bg", "relative_intensity": null, "raman_active": true, "kinetic_energy": "F 92%"}, {"frequency_cm-1": 148, "symmetry": "Ag", "relative_intensity": null, "raman_active": true, "kinetic_energy": "F 86%"}, {"frequency_cm-1": 153, "symmetry": "Au (∥ b)", "relative_intensity": 2, "raman_active": false, "kinetic_energy": "F 96%"}, {"frequency_cm-1": 154, "symmetry": "Ag", "relative_intensity": null, "raman_active": true, "kinetic_energy": "F 86%"}, {"frequency_cm-1": 161, "symmetry": "Bu (⊥ b)", "relative_intensity": 12, "raman_active": false, "kinetic_energy": "F 73%"}, {"frequency_cm-1": 163, "symmetry": "Bg", "relative_intensity": null, "raman_active": true, "kinetic_energy": "F 90%"}, {"frequency_cm-1": 173, "symmetry": "Bg", "relative_intensity": null, "raman_active": true, "kinetic_energy": "F 74%, Mo 17%"}, {"frequency_cm-1": 174, "symmetry": "Ag", "relative_intensity": null, "raman_active": true, "kinetic_energy": "F 91%"}, {"frequency_cm-1": 175, "symmetry": "Bu (⊥ b)", "relative_intensity": 3, "raman_active": false, "kinetic_energy": "F 91%"}, {"frequency_cm-1": 179, "symmetry": "Au (∥ b)", "relative_intensity": 0, "raman_active": false, "kinetic_energy": "F 91%"}, {"frequency_cm-1": 189, "symmetry": "Bu (⊥ b)", "relative_intensity": 6, "raman_active": false, "kinetic_energy": "F 86%"}, {"frequency_cm-1": 189, "symmetry": "Au (∥ b)", "relative_intensity": 18, "raman_active": false, "kinetic_energy": "F 88%"}, {"frequency_cm-1": 191, "symmetry": "Ag", "relative_intensity": null, "raman_active": true, "kinetic_energy": "F 87%"}, {"frequency_cm-1": 200, "symmetry": "Ag", "relative_intensity": null, "raman_active": true, "kinetic_energy": "F 88%"}, {"frequency_cm-1": 203, "symmetry": "Bg", "relative_intensity": null, "raman_active": true, "kinetic_energy": "F 94%"}, {"frequency_cm-1": 204, "symmetry": "Au (∥ b)", "relative_intensity": 14, "raman_active": false, "kinetic_energy": "F 88%"}, {"frequency_cm-1": 207, "symmetry": "Ag", "relative_intensity": null, "raman_active": true, "kinetic_energy": "F 85%"}, {"frequency_cm-1": 211, "symmetry": "Au (∥ b)", "relative_intensity": 0, "raman_active": false, "kinetic_energy": "F 90%"}, {"frequency_cm-1": 214, "symmetry": "Bu (⊥ b)", "relative_intensity": 9, "raman_active": false, "kinetic_energy": "F 93%"}, {"frequency_cm-1": 217, "symmetry": "Bg", "relative_intensity": null, "raman_active": true, "kinetic_energy": "F 89%"}, {"frequency_cm-1": 227, "symmetry": "Bu (⊥ b)", "relative_intensity": 6, "raman_active": false, "kinetic_energy": "F 89%"}, {"frequency_cm-1": 229, "symmetry": "Bu (⊥ b)", "relative_intensity": 22, "raman_active": false, "kinetic_energy": "F 87%"}, {"frequency_cm-1": 229, "symmetry": "Bg", "relative_intensity": null, "raman_active": true, "kinetic_energy": "F 80%"}, {"frequency_cm-1": 237, "symmetry": "Bg", "relative_intensity": null, "raman_active": true, "kinetic_energy": "F 89%"}, {"frequency_cm-1": 238, "symmetry": "Bg", "relative_intensity": null, "raman_active": true, "kinetic_energy": "F 91%"}, {"frequency_cm-1": 240, "symmetry": "Ag", "relative_intensity": null, "raman_active": true, "kinetic_energy": "F 84%"}, {"frequency_cm-1": 242, "symmetry": "Au (∥ b)", "relative_intensity": 0, "raman_active": false, "kinetic_energy": "F 72%"}, {"frequency_cm-1": 244, "symmetry": "Bu (⊥ b)", "relative_intensity": 8, "raman_active": false, "kinetic_energy": "F 86%"}, {"frequency_cm-1": 253, "symmetry": "Au (∥ b)", "relative_intensity": 5, "raman_active": false, "kinetic_energy": "F 88%"}, {"frequency_cm-1": 255, "symmetry": "Bu (⊥ b)", "relative_intensity": 14, "raman_active": false, "kinetic_energy": "F 74%"}, {"frequency_cm-1": 256, "symmetry": "Ag", "relative_intensity": null, "raman_active": true, "kinetic_energy": "F 82%"}, {"frequency_cm-1": 258, "symmetry": "Bu (⊥ b)", "relative_intensity": 39, "raman_active": false, "kinetic_energy": "F 67%, Sb 25%"}, {"frequency_cm-1": 258, "symmetry": "Au (∥ b)", "relative_intensity": 18, "raman_active": false, "kinetic_energy": "F 79%, Sb 18%"}, {"frequency_cm-1": 259, "symmetry": "Ag", "relative_intensity": null, "raman_active": true, "kinetic_energy": "F 72%, Sb 20%"}, {"frequency_cm-1": 267, "symmetry": "Bg", "relative_intensity": null, "raman_active": true, "kinetic_energy": "F 75%"}, {"frequency_cm-1": 267, "symmetry": "Au (∥ b)", "relative_intensity": 0, "raman_active": false, "kinetic_energy": "F 80%"}, {"frequency_cm-1": 273, "symmetry": "Ag", "relative_intensity": null, "raman_active": true, "kinetic_energy": "F 84%"}, {"frequency_cm-1": 277, "symmetry": "Au (∥ b)", "relative_intensity": 3, "raman_active": false, "kinetic_energy": "F 77%"}, {"frequency_cm-1": 281, "symmetry": "Bu (⊥ b)", "relative_intensity": 0, "raman_active": false, "kinetic_energy": "F 86%"}, {"frequency_cm-1": 281, "symmetry": "Bg", "relative_intensity": null, "raman_active": true, "kinetic_energy": "F 83%"}, {"frequency_cm-1": 283, "symmetry": "Bg", "relative_intensity": null, "raman_active": true, "kinetic_energy": "F 69%, Sb 16%"}, {"frequency_cm-1": 284, "symmetry": "Ag", "relative_intensity": null, "raman_active": true, "kinetic_energy": "F 81%"}, {"frequency_cm-1": 287, "symmetry": "Bu (⊥ b)", "relative_intensity": 7, "raman_active": false, "kinetic_energy": "F 81%"}, {"frequency_cm-1": 288, "symmetry": "Au (∥ b)", "relative_intensity": 6, "raman_active": false, "kinetic_energy": "F 74%, O 16%"}, {"frequency_cm-1": 289, "symmetry": "Bg", "relative_intensity": null, "raman_active": true, "kinetic_energy": "F 95%"}, {"frequency_cm-1": 291, "symmetry": "Ag", "relative_intensity": null, "raman_active": true, "kinetic_energy": "F 77%"}, {"frequency_cm-1": 298, "symmetry": "Ag", "relative_intensity": null, "raman_active": true, "kinetic_energy": "F 81%"}, {"frequency_cm-1": 298, "symmetry": "Au (∥ b)", "relative_intensity": 0, "raman_active": false, "kinetic_energy": "F 86%"}, {"frequency_cm-1": 299, "symmetry": "Bu (⊥ b)", "relative_intensity": 3, "raman_active": false, "kinetic_energy": "F 75%, Sb 15%"}, {"frequency_cm-1": 303, "symmetry": "Au (∥ b)", "relative_intensity": 0, "raman_active": false, "kinetic_energy": "F 77%, O 19%"}, {"frequency_cm-1": 305, "symmetry": "Bg", "relative_intensity": null, "raman_active": true, "kinetic_energy": "F 75%, O 17%"}, {"frequency_cm-1": 307, "symmetry": "Ag", "relative_intensity": null, "raman_active": true, "kinetic_energy": "F 73%, O 21%"}, {"frequency_cm-1": 308, "symmetry": "Bu (⊥ b)", "relative_intensity": 5, "raman_active": false, "kinetic_energy": "F 95%"}, {"frequency_cm-1": 314, "symmetry": "Bg", "relative_intensity": null, "raman_active": true, "kinetic_energy": "F 82%"}, {"frequency_cm-1": 314, "symmetry": "Au (∥ b)", "relative_intensity": 0, "raman_active": false, "kinetic_energy": "F 68%, O 20%"}, {"frequency_cm-1": 317, "symmetry": "Ag", "relative_intensity": null, "raman_active": true, "kinetic_energy": "F 74%"}, {"frequency_cm-1": 320, "symmetry": "Bg", "relative_intensity": null, "raman_active": true, "kinetic_energy": "F 58%, O 21%"}, {"frequency_cm-1": 320, "symmetry": "Bu (⊥ b)", "relative_intensity": 0, "raman_active": false, "kinetic_energy": "F 48%, O 31%"}, {"frequency_cm-1": 326, "symmetry": "Bg", "relative_intensity": null, "raman_active": true, "kinetic_energy": "O 51%, F 43%"}, {"frequency_cm-1": 328, "symmetry": "Au (∥ b)", "relative_intensity": 0, "raman_active": false, "kinetic_energy": "O 51%, F 43%"}, {"frequency_cm-1": 328, "symmetry": "Ag", "relative_intensity": null, "raman_active": true, "kinetic_energy": "O 50%, F 44%"}, {"frequency_cm-1": 331, "symmetry": "Bu (⊥ b)", "relative_intensity": 0, "raman_active": false, "kinetic_energy": "F 50%, O 42%"}, {"frequency_cm-1": 507, "symmetry": "Bu (⊥ b)", "relative_intensity": 22, "raman_active": false, "kinetic_energy": "F 99%"}, {"frequency_cm-1": 508, "symmetry": "Ag", "relative_intensity": null, "raman_active": true, "kinetic_energy": "F 96%"}, {"frequency_cm-1": 512, "symmetry": "Au (∥ b)", "relative_intensity": 90, "raman_active": false, "kinetic_energy": "F 94%"}, {"frequency_cm-1": 518, "symmetry": "Bg", "relative_intensity": null, "raman_active": true, "kinetic_energy": "F 99%"}, {"frequency_cm-1": 556, "symmetry": "Ag", "relative_intensity": null, "raman_active": true, "kinetic_energy": "F 92%"}, {"frequency_cm-1": 559, "symmetry": "Au (∥ b)", "relative_intensity": 21, "raman_active": false, "kinetic_energy": "F 93%"}, {"frequency_cm-1": 566, "symmetry": "Bg", "relative_intensity": null, "raman_active": true, "kinetic_energy": "F 88%"}, {"frequency_cm-1": 572, "symmetry": "Bu (⊥ b)", "relative_intensity": 100, "raman_active": false, "kinetic_energy": "F 87%"}, {"frequency_cm-1": 603, "symmetry": "Bu (⊥ b)", "relative_intensity": 0, "raman_active": false, "kinetic_energy": "F 100%"}, {"frequency_cm-1": 605, "symmetry": "Bg", "relative_intensity": null, "raman_active": true, "kinetic_energy": "F 100%"}, {"frequency_cm-1": 609, "symmetry": "Ag", "relative_intensity": null, "raman_active": true, "kinetic_energy": "F 100%"}, {"frequency_cm-1": 610, "symmetry": "Au (∥ b)", "relative_intensity": 0, "raman_active": false, "kinetic_energy": "F 100%"}, {"frequency_cm-1": 655, "symmetry": "Bu (⊥ b)", "relative_intensity": 0, "raman_active": false, "kinetic_energy": "F 100%"}, {"frequency_cm-1": 656, "symmetry": "Bg", "relative_intensity": null, "raman_active": true, "kinetic_energy": "F 100%"}, {"frequency_cm-1": 656, "symmetry": "Au (∥ b)", "relative_intensity": 0, "raman_active": false, "kinetic_energy": "F 100%"}, {"frequency_cm-1": 657, "symmetry": "Ag", "relative_intensity": null, "raman_active": true, "kinetic_energy": "F 100%"}, {"frequency_cm-1": 690, "symmetry": "Bu (⊥ b)", "relative_intensity": 89, "raman_active": false, "kinetic_energy": "F 78%, Sb 21%"}, {"frequency_cm-1": 691, "symmetry": "Au (∥ b)", "relative_intensity": 8, "raman_active": false, "kinetic_energy": "F 78%, Sb 21%"}, {"frequency_cm-1": 692, "symmetry": "Ag", "relative_intensity": null, "raman_active": true, "kinetic_energy": "F 78%, Sb 22%"}, {"frequency_cm-1": 693, "symmetry": "Au (∥ b)", "relative_intensity": 28, "raman_active": false, "kinetic_energy": "F 78%, Sb 22%"}, {"frequency_cm-1": 695, "symmetry": "Bg", "relative_intensity": null, "raman_active": true, "kinetic_energy": "F 84%"}, {"frequency_cm-1": 699, "symmetry": "Ag", "relative_intensity": null, "raman_active": true, "kinetic_energy": "F 77%, Sb 22%"}, {"frequency_cm-1": 700, "symmetry": "Bg", "relative_intensity": null, "raman_active": true, "kinetic_energy": "F 80%, Sb 16%"}, {"frequency_cm-1": 703, "symmetry": "Au (∥ b)", "relative_intensity": 16, "raman_active": false, "kinetic_energy": "F 92%"}, {"frequency_cm-1": 704, "symmetry": "Ag", "relative_intensity": null, "raman_active": true, "kinetic_energy": "F 91%"}, {"frequency_cm-1": 707, "symmetry": "Bu (⊥ b)", "relative_intensity": 74, "raman_active": false, "kinetic_energy": "F 88%"}, {"frequency_cm-1": 710, "symmetry": "Bu (⊥ b)", "relative_intensity": 5, "raman_active": false, "kinetic_energy": "F 80%, Sb 17%"}, {"frequency_cm-1": 710, "symmetry": "Bg", "relative_intensity": null, "raman_active": true, "kinetic_energy": "F 83%"}, {"frequency_cm-1": 730, "symmetry": "Bu (⊥ b)", "relative_intensity": 93, "raman_active": false, "kinetic_energy": "F 77%, Mo 22%"}, {"frequency_cm-1": 739, "symmetry": "Ag", "relative_intensity": null, "raman_active": true, "kinetic_energy": "F 73%, Mo 26%"}, {"frequency_cm-1": 741, "symmetry": "Au (∥ b)", "relative_intensity": 72, "raman_active": false, "kinetic_energy": "F 81%, Mo 19%"}, {"frequency_cm-1": 748, "symmetry": "Ag", "relative_intensity": null, "raman_active": true, "kinetic_energy": "F 87%"}, {"frequency_cm-1": 757, "symmetry": "Bg", "relative_intensity": null, "raman_active": true, "kinetic_energy": "F 82%, Mo 16%"}, {"frequency_cm-1": 761, "symmetry": "Au (∥ b)", "relative_intensity": 1, "raman_active": false, "kinetic_energy": "F 79%, Mo 21%"}, {"frequency_cm-1": 764, "symmetry": "Bu (⊥ b)", "relative_intensity": 1, "raman_active": false, "kinetic_energy": "F 82%, Mo 16%"}, {"frequency_cm-1": 779, "symmetry": "Bg", "relative_intensity": null, "raman_active": true, "kinetic_energy": "F 74%, Mo 25%"}, {"frequency_cm-1": 1085, "symmetry": "Ag", "relative_intensity": null, "raman_active": true, "kinetic_energy": "O 86%", "motion": "stretches Mo–O"}, {"frequency_cm-1": 1086, "symmetry": "Bu (⊥ b)", "relative_intensity": 54, "raman_active": false, "kinetic_energy": "O 86%", "motion": "stretches Mo–O"}, {"frequency_cm-1": 1089, "symmetry": "Au (∥ b)", "relative_intensity": 12, "raman_active": false, "kinetic_energy": "O 85%", "motion": "stretches Mo–O"}, {"frequency_cm-1": 1091, "symmetry": "Bg", "relative_intensity": null, "raman_active": true, "kinetic_energy": "O 85%", "motion": "stretches Mo–O"}]}, "ground_state": {"method": "r²SCAN+rVV10", "program": "dft", "energy_above_hull_meV_per_atom": 0, "magnetic_order": "none"}, "notes_on_the_results": {"notes": ["The second strongest line, at 730 cm⁻¹, is 93% as strong as the strongest, so a small error could make them change places.", "The Born charges, as means over directions and each element's atoms, are 4.40 for Mo, 4.25 for Sb, −0.71 for O and −0.88 for F. A line's dipole needn't follow from the mean Born charges, since their principal values run from −1.43 to −0.30 for O and from −2.65 to −0.29 for F.", "The lowest vibration at Γ, at 8 cm⁻¹, is too near zero to tell whether the crystal would distort.", "The remaining notes are on the crystal's structure and ground state.", "Its volume ends 9% smaller than in the measured structure from which it began. The calculation leaves out thermal and zero-point expansion."]}, "run_times": {"this_property": ["r²SCAN+rVV10 finite-difference Γ-point phonons with their ground state (48 atoms, 16 k-points): 11 min on 16 vCPUs (Intel Xeon 6975P-C).", "r²SCAN DFPT permittivity and Born charges with their ground state (48 atoms, 16 k-points, further k-points of its own for the field's response): 46 s on 16 vCPUs (AMD EPYC).", "Together these used 3.2 vCPU-hours."]}}